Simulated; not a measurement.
{"formula": "Mg2Ge3O8", "space_group": "C2/m", "property": "Seebeck coefficient against doping and temperature", "of": {"carriers": "holes"}, "method": {"name": "Boltzmann equation at a constant relaxation time, on HSE06's bands with spin–orbit coupling, as our own script fitted them to its levels and r²SCAN's", "program": "The DFT code and BoltzTraP2 26.3.1"}, "notes": ["BoltzTraP2 interpolated the bands from 406 k-points that symmetry leaves distinct, and misses further points near the edges by about 1 meV.", "Each mass is that of one parabolic band with as many holes and the same conductivity or Seebeck coefficient.", "The values without an axis are for grains of all orientations side by side. In so low a symmetry the axes are the conductivity's principal ones, which are found anew at each doping and temperature.", "While one sign of carrier conducts, the coefficient depends on how the relaxation time changes with energy, and not on its length. The second set of values has scattering in proportion to the density of states, which in doped crystals missed measurements by more, nearly always falling short, and sometimes had the wrong sign.", "Doping only moves the Fermi level in the static crystal's bands, which is crude at 10²¹ per cm³. Phonon drag and polarons are left out, and whether the crystal can be so doped or so heated isn't calculated.", "The remaining notes are on the crystal's structure and ground state.", "The gap in r²SCAN is typically 20 to 30% too narrow, by our tests."], "caution": "Some of these results are doubtful; see the notes after them.", "structure": {"cell": {"a": 9.912, "b": 5.691, "c": 4.882, "beta": 102.67}, "sites": [["Mg", "4i", 0.2874, 0, 0.8953], ["Ge", "2a", 0, 0, 0], ["Ge", "4h", 0, 0.2603, 0.5], ["O", "4i", 0.0999, 0, 0.3728], ["O", "4i", 0.3946, 0, 0.5992], ["O", "8j", 0.1135, 0.2262, 0.8697]], "relaxed_in": "r²SCAN", "starting_structure": "a calculated one from the Alexandria database"}, "values": {"net_doping_per_cm3": [1e+18, 1e+19, 1e+20, 1e+21], "seebeck_coefficient_microvolt_per_K": {"300 K": [781, 583, 385, 194], "600 K": [853, 655, 457, 260], "900 K": [883, 685, 487, 288]}, "seebeck_coefficient_with_scattering_by_density_of_states_microvolt_per_K": {"300 K": [732, 534, 339, 166], "600 K": [829, 630, 433, 240], "900 K": [869, 670, 472, 276]}, "seebeck_coefficient_by_axis_microvolt_per_K": {"best conducting": {"300 K": [784, 586, 388, 193], "600 K": [870, 671, 473, 278], "900 K": [898, 700, 502, 303]}, "second": {"300 K": [779, 581, 384, 195], "600 K": [837, 639, 441, 242], "900 K": [865, 667, 468, 269]}, "third": {"300 K": [777, 579, 382, 194], "600 K": [851, 652, 454, 258], "900 K": [884, 686, 488, 289]}}, "conductivity_over_relaxation_time_1e18_per_ohm_m_s": {"300 K": [0.0071, 0.071, 0.7, 6.7], "600 K": [0.0061, 0.061, 0.61, 6.0], "900 K": [0.0055, 0.055, 0.55, 5.4]}, "conductivity_over_relaxation_time_by_axis_1e18_per_ohm_m_s": {"best conducting": {"300 K": [0.0098, 0.098, 0.97, 9.4], "600 K": [0.0081, 0.081, 0.81, 8.0], "900 K": [0.0078, 0.078, 0.78, 7.8]}, "second": {"300 K": [0.0088, 0.088, 0.87, 8.1], "600 K": [0.008, 0.08, 0.79, 7.7], "900 K": [0.0066, 0.066, 0.65, 6.3]}, "third": {"300 K": [0.0027, 0.027, 0.27, 2.5], "600 K": [0.0023, 0.023, 0.23, 2.2], "900 K": [0.002, 0.02, 0.2, 2.0]}}, "fermi_level_below_the_valence_band_top_eV": {"300 K": [-0.17, -0.11, -0.05, 0.02], "600 K": [-0.4, -0.28, -0.16, -0.03], "900 K": [-0.64, -0.46, -0.28, -0.1]}, "conductivity_mass_in_electron_masses": {"300 K": [4.0, 4.0, 4.0, 4.2], "600 K": [4.6, 4.6, 4.6, 4.7], "900 K": [5.1, 5.1, 5.2, 5.2]}, "seebeck_mass_in_electron_masses": {"300 K": [9.3, 9.3, 9.3, 9.1], "600 K": [8.1, 8.1, 8.1, 7.9], "900 K": [6.8, 6.8, 6.8, 6.6]}, "highest_power_factor_over_relaxation_time_1e10_W_per_m_K2_s": {"300 K": 25, "600 K": 40, "900 K": 45}, "doping_at_that_power_factor_per_cm3": {"300 K": 1e+21, "600 K": 1e+21, "900 K": 1e+21}, "seebeck_coefficient_at_that_power_factor_microvolt_per_K": {"300 K": 194, "600 K": 260, "900 K": 288}, "gap_of_these_bands_eV": 5.32}, "ground_state": {"method": "r²SCAN", "program": "dft", "energy_above_hull_meV_per_atom": 37, "magnetic_order": "none"}, "notes_on_the_results": {"notes": ["The bands are r²SCAN's, corrected by a fit to HSE06's own levels at 43 k-points. Near the edges the fit misses a point that is left out of it by about 6 meV, on average.", "The bands have a gap of 5.32 eV, against a gap of 4.17 eV in r²SCAN with spin–orbit coupling.", "Within 0.3 eV of their top, the valence bands have maxima at a point near k = (0.15, 0.46, −0.3) (4 valleys), at a point near k = (1, 0.21, 0) (2 valleys, 0.11 eV lower) and at the zone-boundary point k = (0.5, 0.5, −0.5) (2 valleys, 0.12 eV lower). Here k is in the reciprocal axes of the conventional cell. Valleys with a barrier of under 15 meV between them count as one.", "The highest power factor is sought among the dopings of 10¹⁷ to 10²¹ per cm³ that give the coefficient the carriers' own sign, and leave the Fermi level within 0.5 eV of the gap. At 300, 600 and 900 K it is still rising at one of those limits."], "on_the_method": {"known_error": "In our only tests with gaps over 1 eV in r²SCAN, on three oxides and TiCoSb, whose gaps reach 2.2 eV, it fell short of all 14 measured coefficients, typically by a third."}}, "run_times": {"this_property": ["r²SCAN+SOC single point with band energies, 7 runs (13 atoms, 64 k-points): from 12 s (bands at 12 k-points) to 20 s (bands at 100 k-points) on 16 vCPUs (AMD EPYC), summing to 1.9 min.", "Gaussian-process model of a hybrid's correction to the bands, 3 runs: 2 to 3 s each on 4 vCPUs (Intel Xeon), summing to 8 s.", "HSE06+SOC single point with band energies, 2 runs (13 atoms, 30 k-points, light settings): 74 s (bands at 18 k-points) and 77 s (bands at 13 k-points) on 16 vCPUs (AMD EPYC).", "BoltzTraP2, band interpolation and Boltzmann transport (13 atoms, 10 bands, 406 irreducible k-points): 8 s on 4 vCPUs (Intel Xeon).", "BoltzTraP2, band interpolation and search for valleys (13 atoms, 10 bands, 406 irreducible k-points): 4 s on 4 vCPUs (Intel Xeon).", "Together these used 71 vCPU-minutes."]}}